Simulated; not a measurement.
{"formula": "La2SiO5", "space_group": "C2/c", "property": "point defect", "of": {"defect": "P on Si's site", "site": ["Si", "8f", 0.1683, 0.4023, 0.5595]}, "method": {"name": "DD-RSH-CAM supercell at one k-point, with the atoms held where r²SCAN left them after a search in PBEsol, and corrected for its size", "program": "VASP 6.6.1, with our DFT code for the band gap and the permittivities, and pydefect 0.10.1 for the correction", "known_error": "Seventeen donors' levels were 0.19 eV from measured ones on average, but the six deeper than 0.1 eV were 0.4 off and the worst 1.7."}, "notes": ["VASP then ran DD-RSH-CAM on four of the defect's structures and on the perfect cell, with the atoms held. Those are the states that were stable in r²SCAN or might become so, and the hybrid hasn't tested any other charge. The valence-band top is the perfect cell's highest level, moved by r²SCAN's step from its k-point to the true top, and the gap of 7.3 eV is DD-RSH-CAM's by our DFT code. DD-RSH-CAM's share of exact exchange falls from 100% at short range to 30% at long range, which is the inverse of the crystal's electronic permittivity, and is half way between at 0.4 Å.", "Only the nearest neighbours are listed, so longer bonds may be left out.", "In our tests on nine oxides of Zn, Cd or main-group metals, DD-RSH-CAM's gap was always wider than the measured one, by 0.7 eV on average. So this gap may be too wide, and levels may lie nearer one edge or both than is given.", "The remaining notes are on the crystal's structure and ground state.", "The gap in r²SCAN is typically 20 to 30% too narrow, by our tests."], "caution": "Some of these results are doubtful; see the notes after them.", "structure": {"cell": {"a": 11.433, "b": 11.853, "c": 11.655, "beta": 98.8}, "sites": [["La", "8f", 0.0253, 0.1383, 0.4294], ["La", "8f", 0.1411, 0.3571, 0.9302], ["La", "8f", 0.1915, 0.3327, 0.2575], ["Si", "4e", 0, 0.8725, 0.25], ["Si", "8f", 0.1683, 0.4023, 0.5595], ["O", "4e", 0, 0.248, 0.25], ["O", "8f", 0.0217, 0.0514, 0.637], ["O", "8f", 0.0595, 0.3123, 0.5389], ["O", "8f", 0.1155, 0.2077, 0.7898], ["O", "8f", 0.1293, 0.4818, 0.1197], ["O", "8f", 0.1659, 0.22, 0.0767], ["O", "8f", 0.2047, 0.4439, 0.4344], ["O", "8f", 0.2159, 0.1567, 0.3661]], "relaxed_in": "r²SCAN", "starting_structure": "a calculated one from the Materials Project"}, "values": {"host_band_gap_eV": 7.29, "stable_charges": [1, 0, -1], "transition_levels": [{"charges": "+1/0", "above_valence_band_eV": 6.31, "below_conduction_band_eV": 0.98}, {"charges": "0/-1", "above_valence_band_eV": 6.72, "below_conduction_band_eV": 0.57}]}, "ground_state": {"method": "r²SCAN", "program": "our DFT code", "energy_above_hull_meV_per_atom": 76, "magnetic_order": "none"}, "notes_on_the_results": {"notes": ["Charges from +1 to −1 were calculated, in a supercell of 96 atoms whose images lie 11.4 Å apart. There, at one mean-value k-point, away from Γ, VASP relaxed 13 defect structures with PBEsol, and then, with r²SCAN, the best at each charge that the defect held. A relaxation stops, often at its first step in the second functional, once it is predicted to gain under 4 meV more in the first or 8 meV in the second, and that gain is counted. One that runs out of steps may have up to 50 meV left. The size correction (after Kumagai and Oba) uses a static permittivity of 11.6 to 15.0 by axis. Of two sites it is on the one that is lowest at a charge of +1, by 0.03 eV in PBEsol. Its other charges were started only there, and on another site its levels may differ.", "As the Fermi level rises through the gap, the defect's charge goes from +1 to 0, then −1. (+1/0) lies 6.31 eV above the valence-band top and 0.98 eV below the conduction-band bottom. (0/−1) lies 6.72 eV above the valence-band top and 0.57 eV below the conduction-band bottom.", "Counting from the valence-band top, the study from r²SCAN's energies, in HSE06's gap of 5.6 eV, has (+1/−1) at 4.77 eV. That puts (+1/−1) 0.80 eV below HSE06's conduction-band bottom.", "At a charge of +1, it has 4 O at 1.54 Å, where Si had 4 O at 1.62 to 1.65 Å. At a charge of 0, with one unpaired electron and 50% of the atoms' spin on two La, it has 4 O at 1.54 Å, where Si had 4 O at 1.62 to 1.65 Å. At a charge of −1, it has 3 O at 1.59 Å, where Si had 4 O at 1.62 to 1.65 Å (of which 1 O is now 2.87 Å away), and lies 0.3 Å off the site, and one O atom has moved 1.4 Å away from the defect's site.", "At a charge of −1, DD-RSH-CAM leaves a force of 1.4 eV/Å, net of any in the perfect cell, on an atom, so that state might gain up to some tenths of an eV by relaxing.", "Much of the conduction-band bottom lies on La, whose 4f levels r²SCAN misplaces, so the defect's levels are less sure than usual.", "The remaining notes are on the crystal's structure and ground state.", "The crystal lies 76 meV per atom above another structure of this formula, one from the Materials Project in space group P2_1/c."]}, "run_times": {"this_property": ["Our DFT code, r²SCAN DFPT permittivity and Born charges with their ground state (48 atoms, 16 k-points, further k-points of its own for the field's response): 40 s on 16 vCPUs (AMD EPYC).", "Our DFT code, RPA@r²SCAN dielectric matrix at one q-point with its ground state (48 atoms, 1 k-point, 3,255 empty bands, 100 eV screening cutoff): 3.7 min on 16 vCPUs (AMD EPYC).", "Our DFT code, DD-RSH-CAM single point (48 atoms, 8 k-points): 4.8 min on 32 vCPUs (AMD EPYC).", "Our DFT code, r²SCAN single point (48 atoms, 16 k-points): 11 s on 16 vCPUs (AMD EPYC).", "Our DFT code, HSE06 single point (48 atoms, 8 k-points): 3.7 min on 32 vCPUs (AMD EPYC).", "Our DFT code, r²SCAN single point with band energies (48 atoms, 30 k-points, bands at 4 k-points): 18 s on 16 vCPUs (AMD EPYC).", "Our DFT code, r²SCAN DFPT Γ-point phonons, permittivity and Born charges with their ground state (48 atoms, 16 k-points, further k-points of its own for the field's response): 2.8 min on 16 vCPUs (AMD EPYC).", "pydefect, finite-size charge corrections, 22 runs: 2 to 8 s each on 4 vCPUs (AMD EPYC), summing to 67 s.", "Its runs, timed or not, include those on the perfect crystal, and the semilocal search for the defect's structures."]}}